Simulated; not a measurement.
{"material": "amorphous SiO₂/largely crystalline HfO₂ with an oxide layer of 75% Ge and 25% Gd", "family": "dipole layers between amorphous silica and largely crystalline hafnia", "design": {"dopant": "Gd", "codopant": "Ge", "share": 75}, "added_cations_1e14_per_cm2": {"Gd": 1.81, "Ge": 5.44}, "method": "Learned potentials made this structure. NEP89 quenched the two films, and PET-MAD relaxed them, and then, with every mass set to 25 u, melted the middle of the stack at 5000 K, held it at 3200 K for 4.5 ps, cooled it to 1400 K in 9 ps and then to 100 K, and relaxed it. r²SCAN in VASP at 420 eV (PAW, Γ point, dipole correction) then relaxed it for up to 12 steps, towards 0.12 eV/Å. Atoms tagged 0 stayed where the potentials put them, and those tagged 2 moved as one body. A threshold shift is the vacuum step of a blank, which is the same stack with a layer of HfO₂, less this stack's. The learned potential is poor for open 4f shells, so it melted Y in place of Gd, and only the DFT relaxation tells the two apart. There Gd is trivalent, with its 4f electrons held in the core, so their levels are left out of the gap. Our DFT code has no PAW file of Eu, Gd or Yb with 4f in the core, so VASP calculated these cells. The undoped ones are our DFT code's.", "check_against_measurements": "This method missed its check: for six elements, differences between mean shifts were 0.32 V off, where 0.25 was allowed and predicting no change gives 0.44. That supports a large change's direction, and not its size. The other quantities are unchecked. Measured with Gd alone, in other stacks: about −0.35 V from a cap of unknown dose, though +0.11 V without the gate's silicon overlayer (Caraveo-Frescas et al., Applied Physics Letters, 2012). No measured shift was compared for Ge.", "limits": "There is no silicon channel, gate metal or fixed charge, and the layer was put at the interface by hand. The potentials have no explicit long-range electrostatics. PET-MAD's energies favour large dipoles more than r²SCAN's do, so it probably exaggerates differences between layers. The slab's free faces can set its gap. The melt's height is fixed by an assumed volume for each oxide, which the added thickness mostly repeats.", "note": "This is one small glass. Its step scatters from glass to glass by 0.6 to 1.2 V, depending on the layer, so only the mean of many is a prediction. A state's shares are of its weight inside VASP's PAW spheres, and another division would give other shares.", "zero_of_the_shifts": "The blank only adds HfO₂ to HfO₂, which should shift nothing, yet its vacuum step lies 0.26 ± 0.05 V from that of the stack with no layer, for an unknown cause. So the zero of these shifts is unsure by about that much, and those from the blank were mostly more negative than the measured ones. This layer's mean shift is negative from the blank and positive from the stack with no layer, so the calculation doesn't show which way it moves a threshold.", "threshold_shift_of_all_cells_V": {"mean": -0.176, "standard_error": 0.08, "cells": 125, "mean_from_the_stack_with_no_layer": 0.092}, "r2SCAN": {"vacuum_step_hafnia_less_silica_eV": -1.075, "slab_gap_eV": 4.444, "highest_filled_state_shares": {"O": 0.95, "Si": 0.01, "Hf": 0.01, "Gd": 0.01, "Ge": 0.01}, "lowest_empty_state_shares": {"O": 0.36, "Si": 0.06, "Hf": 0.32, "Gd": 0.06, "Ge": 0.19}, "threshold_shift_V": -0.308, "largest_force_left_eV_per_angstrom": 0.149, "dopants": {"Gd": {"effective_coordination_number": 4.16, "oxygen_bond_angstrom": 2.241, "share_of_its_oxygens_on_Si": 0.4, "share_of_its_oxygens_on_Hf": 0.7}, "Ge": {"effective_coordination_number": 4.09, "oxygen_bond_angstrom": 1.767, "share_of_its_oxygens_on_Si": 0.32, "share_of_its_oxygens_on_Hf": 0.55}}, "Si_O_Si_bridges": 42, "oxygens_on_one_Si": 13, "O_O_bonds": 0}, "structure_from_the_learned_potentials": {"cell_angstrom": [10.5, 10.5, 29.0], "elements": "O O O O O O O O Si O Si O O O Si O Si O O Si O Si O O Si Si Si O O O Si O O O Si O Si O O O Si O O O O O O O O Si Si Si Si O Si O O O O Si O O Si O Si O Si O O O Si Si Hf O O Hf Hf O O O O Hf O O O O O Hf O Hf O O O O Hf O O Hf O Hf O Hf O O O O O O Hf O O O O Hf Hf Hf O Hf O O Hf O O O Hf O Hf O O O Hf Hf O O Hf O Hf O O O Hf O Hf O O Gd O Ge O O O O Ge O Ge O Ge O O O Gd O O O Ge Ge O", "tags": "00101010110110110010100000011110010101010110100010100010111100111010101121212222121221211112112121121212221122221211212211212212212211211112121111111111111111111111111", "positions_angstrom": [[5.346, 7.885, 5.489], [6.791, 5.822, 5.89], [7.343, 3.014, 17.815], [0.037, 2.566, 6.705], [7.468, 6.729, 11.863], [3.437, 4.273, 8.124], [0.604, 8.451, 15.68], [1.665, 0.792, 5.737], [2.808, 9.28, 10.543], [7.499, 0.143, 10.854], [1.586, 2.216, 6.499], [7.248, 5.12, 9.824], [10.037, 9.091, 10.756], [2.336, 8.826, 7.236], [8.076, 0.906, 9.424], [1.643, 3.766, 9.63], [7.77, 0.373, 6.338], [4.191, 5.452, 5.866], [5.016, 5.797, 10.896], [1.474, 7.513, 7.712], [5.512, 1.741, 11.948], [8.383, 5.905, 6.159], [7.542, 0.557, 7.933], [5.347, 9.317, 7.686], [9.937, 8.491, 5.949], [5.214, 8.133, 8.8], [2.143, 9.734, 5.874], [0.334, 2.885, 13.096], [8.437, 7.312, 14.101], [3.834, 8.374, 9.668], [0.256, 10.464, 10.264], [5.153, 6.782, 7.885], [8.458, 3.424, 8.025], [2.823, 2.011, 12.465], [2.932, 2.97, 8.939], [3.738, 10.411, 11.235], [5.375, 6.476, 6.288], [5.668, 7.025, 15.557], [8.534, 5.994, 7.784], [1.898, 8.495, 11.673], [9.028, 3.075, 6.527], [7.509, 2.331, 10.075], [9.966, 5.034, 9.763], [8.937, 9.77, 6.039], [10.167, 6.865, 12.153], [9.098, 7.178, 5.413], [3.725, 9.862, 5.433], [1.899, 6.135, 6.932], [9.695, 0.744, 9.327], [8.52, 4.809, 8.895], [8.738, 6.373, 12.852], [2.922, 4.879, 6.693], [5.168, 9.394, 6.057], [10.449, 7.977, 7.404], [0.364, 7.654, 18.858], [0.84, 8.941, 5.17], [6.412, 7.789, 9.822], [1.682, 10.029, 9.598], [0.634, 0.879, 11.535], [1.284, 1.592, 12.834], [6.382, 10.398, 5.624], [2.355, 1.893, 7.886], [0.297, 8.351, 12.01], [3.89, 2.286, 10.017], [7.062, 1.643, 11.504], [8.192, 1.866, 5.83], [3.978, 1.496, 11.444], [2.261, 3.598, 5.902], [1.417, 6.783, 9.204], [8.988, 4.465, 5.675], [1.123, 5.304, 9.973], [6.52, 6.342, 10.614], [3.932, 2.427, 23.405], [9.815, 9.003, 18.887], [2.643, 4.18, 23.775], [3.408, 4.365, 15.039], [1.267, 4.179, 22.305], [0.145, 9.43, 22.008], [7.924, 5.923, 21.814], [7.919, 9.424, 21.813], [3.639, 0.492, 16.631], [3.929, 9.427, 23.405], [4.846, 4.284, 16.333], [5.398, 5.928, 22.007], [5.083, 7.678, 23.826], [6.678, 4.169, 20.108], [2.671, 9.428, 21.822], [5.64, 4.073, 18.103], [8.774, 4.768, 13.002], [8.177, 1.576, 16.434], [6.329, 1.179, 15.998], [7.889, 7.676, 23.766], [9.28, 0.67, 20.108], [4.007, 4.334, 19.406], [1.266, 7.68, 22.306], [1.923, 2.284, 18.111], [2.638, 0.678, 23.776], [2.947, 9.25, 19.8], [3.956, 7.623, 20.12], [3.935, 5.927, 23.403], [9.027, 0.031, 15.168], [6.518, 4.179, 22.3], [4.01, 0.334, 19.448], [10.329, 7.68, 23.83], [5.085, 4.178, 23.827], [2.641, 7.68, 23.778], [8.954, 3.007, 15.235], [4.858, 2.252, 18.426], [9.177, 9.427, 23.397], [2.674, 5.931, 21.821], [0.147, 2.43, 22.009], [5.393, 9.43, 22.01], [1.561, 0.598, 20.13], [9.179, 2.429, 23.398], [7.874, 9.638, 19.677], [5.394, 0.443, 17.583], [5.081, 0.679, 23.829], [3.217, 2.306, 19.661], [7.888, 0.68, 23.762], [10.328, 0.679, 23.826], [2.194, 7.521, 16.402], [6.696, 0.728, 20.2], [7.89, 4.181, 23.775], [3.484, 8.568, 15.393], [6.51, 0.68, 22.297], [7.921, 2.437, 21.814], [7.89, 5.88, 19.715], [0.15, 5.931, 22.013], [10.332, 4.177, 23.828], [3.82, 6.734, 17.695], [1.264, 0.679, 22.304], [9.179, 5.927, 23.4], [3.948, 4.51, 13.166], [10.278, 9.244, 13.27], [6.513, 7.679, 22.296], [7.165, 7.741, 20.15], [2.912, 6.001, 19.635], [2.257, 2.827, 15.446], [6.517, 6.048, 18.094], [2.673, 2.426, 21.823], [8.136, 2.371, 19.638], [5.395, 2.43, 22.009], [0.195, 0.409, 18.684], [1.271, 7.598, 20.251], [1.356, 6.361, 18.116], [0.254, 4.226, 18.434], [8.038, 2.006, 12.75], [5.456, 7.275, 17.291], [1.642, 8.856, 18.214], [9.602, 6.527, 18.855], [5.7, 8.916, 17.845], [2.216, 5.832, 15.403], [2.24, 1.464, 16.486], [9.161, 4.136, 19.798], [3.682, 5.81, 12.049], [0.75, 0.489, 16.586], [9.163, 3.177, 13.542], [3.992, 7.256, 12.995], [9.709, 2.142, 18.096], [1.574, 4.24, 20.105], [7.939, 9.292, 13.592], [1.361, 0.606, 14.131], [5.863, 9.235, 13.775], [7.737, 0.23, 17.954], [0.23, 9.981, 14.952], [4.785, 8.046, 14.36], [2.066, 5.598, 11.334]]}, "structure_after_r2SCAN": {"cell_angstrom": [10.5, 10.5, 29.0], "elements": "O O O O O O O O Si O Si O O O Si O Si O O Si O Si O O Si Si Si O O O Si O O O Si O Si O O O Si O O O O O O O O Si Si Si Si O Si O O O O Si O O Si O Si O Si O O O Si Si Hf O O Hf Hf O O O O Hf O O O O O Hf O Hf O O O O Hf O O Hf O Hf O Hf O O O O O O Hf O O O O Hf Hf Hf O Hf O O Hf O O O Hf O Hf O O O Hf Hf O O Hf O Hf O O O Hf O Hf O O Gd O Ge O O O O Ge O Ge O Ge O O O Gd O O O Ge Ge O", "tags": "00101010110110110010100000011110010101010110100010100010111100111010101121212222121221211112112121121212221122221211212211212212212211211112121111111111111111111111111", "positions_angstrom": [[5.346, 7.885, 5.489], [6.791, 5.822, 5.89], [7.129, 2.746, 17.677], [0.037, 2.566, 6.705], [7.419, 6.708, 11.846], [3.437, 4.273, 8.124], [0.49, 8.289, 15.521], [1.665, 0.792, 5.737], [2.788, 9.259, 10.501], [7.494, 0.12, 10.851], [1.586, 2.216, 6.499], [7.242, 5.108, 9.811], [10.017, 9.046, 10.645], [2.336, 8.826, 7.236], [8.067, 0.903, 9.42], [1.623, 3.755, 9.6], [7.77, 0.373, 6.338], [4.191, 5.452, 5.866], [4.984, 5.767, 10.81], [1.474, 7.513, 7.712], [5.482, 1.692, 11.934], [8.383, 5.905, 6.159], [7.542, 0.557, 7.933], [5.347, 9.317, 7.686], [9.937, 8.491, 5.949], [5.214, 8.133, 8.8], [2.143, 9.734, 5.874], [0.286, 2.799, 13.109], [8.408, 7.286, 14.036], [3.823, 8.359, 9.638], [0.241, 10.442, 10.216], [5.153, 6.782, 7.885], [8.458, 3.424, 8.025], [2.783, 1.96, 12.46], [2.932, 2.97, 8.939], [3.706, 10.387, 11.207], [5.375, 6.476, 6.288], [5.626, 6.981, 15.437], [8.534, 5.994, 7.784], [1.868, 8.44, 11.588], [9.028, 3.075, 6.527], [7.47, 2.314, 10.065], [9.951, 5.013, 9.754], [8.937, 9.77, 6.039], [10.109, 6.802, 12.048], [9.098, 7.178, 5.413], [3.725, 9.862, 5.433], [1.899, 6.135, 6.932], [9.681, 0.756, 9.309], [8.52, 4.809, 8.895], [8.709, 6.316, 12.814], [2.922, 4.879, 6.693], [5.168, 9.394, 6.057], [10.449, 7.977, 7.404], [0.255, 7.515, 18.631], [0.84, 8.941, 5.17], [6.411, 7.79, 9.82], [1.671, 10.022, 9.55], [0.605, 0.835, 11.502], [1.248, 1.521, 12.818], [6.382, 10.398, 5.624], [2.355, 1.893, 7.886], [0.266, 8.274, 11.891], [3.868, 2.282, 10.029], [7.027, 1.626, 11.491], [8.192, 1.866, 5.83], [3.945, 1.466, 11.441], [2.261, 3.598, 5.902], [1.392, 6.768, 9.196], [8.988, 4.465, 5.675], [1.098, 5.287, 9.956], [6.488, 6.32, 10.581], [3.812, 2.282, 23.166], [9.721, 8.866, 18.679], [2.523, 4.035, 23.536], [3.361, 4.234, 14.89], [1.146, 4.034, 22.067], [0.024, 9.284, 21.77], [7.804, 5.777, 21.576], [7.798, 9.279, 21.575], [3.502, 0.295, 16.515], [3.809, 9.282, 23.167], [4.793, 4.212, 16.165], [5.277, 5.783, 21.769], [4.963, 7.532, 23.588], [6.568, 4.028, 19.897], [2.55, 9.282, 21.584], [5.501, 3.918, 17.961], [8.739, 4.713, 12.955], [8.024, 1.378, 16.26], [6.171, 1.041, 15.84], [7.768, 7.531, 23.528], [9.163, 0.514, 19.888], [3.886, 4.21, 19.246], [1.146, 7.535, 22.068], [1.737, 2.087, 17.906], [2.518, 0.532, 23.538], [2.873, 9.134, 19.576], [3.831, 7.483, 19.906], [3.814, 5.782, 23.164], [8.903, -0.066, 14.946], [6.398, 4.034, 22.062], [3.902, 0.262, 19.35], [10.209, 7.535, 23.592], [4.965, 4.033, 23.589], [2.52, 7.535, 23.54], [8.871, 2.932, 15.224], [4.588, 2.152, 18.143], [9.057, 9.282, 23.159], [2.554, 5.786, 21.583], [0.027, 2.285, 21.77], [5.273, 9.284, 21.772], [1.439, 0.454, 19.926], [9.059, 2.283, 23.16], [7.787, 9.48, 19.45], [5.265, 0.339, 17.46], [4.96, 0.534, 23.591], [3.034, 2.199, 19.451], [7.767, 0.535, 23.524], [10.207, 0.533, 23.588], [2.084, 7.364, 16.213], [6.591, 0.584, 19.934], [7.77, 4.036, 23.537], [3.369, 8.443, 15.254], [6.39, 0.534, 22.059], [7.801, 2.291, 21.576], [7.787, 5.744, 19.5], [0.03, 5.785, 21.775], [10.212, 4.032, 23.59], [3.687, 6.557, 17.509], [1.144, 0.534, 22.066], [9.059, 5.781, 23.162], [3.966, 4.405, 13.037], [10.246, 9.172, 13.133], [6.393, 7.534, 22.058], [7.074, 7.598, 19.929], [2.785, 5.876, 19.419], [2.215, 2.701, 15.308], [6.387, 5.902, 17.934], [2.552, 2.28, 21.584], [8.029, 2.226, 19.446], [5.274, 2.284, 21.771], [0.085, 0.28, 18.489], [1.163, 7.444, 20.024], [1.223, 6.221, 17.883], [0.114, 4.073, 18.138], [7.992, 1.986, 12.73], [5.324, 7.148, 17.165], [1.561, 8.71, 18.009], [9.481, 6.401, 18.646], [5.429, 8.801, 17.756], [2.142, 5.681, 15.209], [2.12, 1.278, 16.27], [9.035, 3.997, 19.546], [3.659, 5.74, 11.978], [0.601, 0.323, 16.412], [9.12, 3.129, 13.541], [3.952, 7.196, 12.886], [9.531, 1.961, 17.886], [1.446, 4.067, 19.859], [7.839, 9.214, 13.29], [1.328, 0.479, 14.071], [5.77, 9.175, 13.626], [7.625, -0.03, 17.694], [0.111, 9.839, 14.823], [4.718, 7.988, 14.262], [2.025, 5.566, 11.315]]}, "run_times": ["melt and quench of 2 cells with the learned potential PET-MAD, 64 runs (167 atoms): 2,115 to 6,260 s each on 4 vCPUs (AMD EPYC, Intel Xeon).", "r²SCAN relaxation in VASP, 127 runs (167 atoms): 898 to 16,058 s each on 16 vCPUs (AMD EPYC, Intel Xeon).", "HSE06 single point in VASP, 4 runs (167 atoms): 1,691 to 2,529 s each on 16 vCPUs (AMD EPYC).", "r²SCAN relaxation in VASP, with no result as it passed its time limit: 24,004 s on 16 vCPUs (AMD EPYC)."]}